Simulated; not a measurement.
{"formula": "Ca2Rh2O7", "space_group": "Fd-3m", "property": "magnetic moments under pressure", "method": {"name": "r²SCAN, from cells of slightly less and more volume with the shape and atoms relaxed, at 0 K", "program": "dft", "known_error": "In our tests of r²SCAN on three strongly magnetic metals, the net moment's fall with pressure was within 12% of the measured one in two of them, but three times too small in YFe₂, and in 29 crystals whose d ln m/d ln V was 1 or more, another meta-GGA found no magnetic order in half, and typically differed by a factor of two in the rest."}, "notes": ["The remaining notes are on the crystal's structure and ground state.", "Without a U, r²SCAN can turn an insulating oxide or halide with moments into a metal.", "r²SCAN can give a metal moments that are too large, or that the real one lacks, and can choose the wrong order."], "caution": "The crystal's structure or ground state is in some doubt; see the notes after the results.", "structure": {"origin_choice": 2, "cell": {"a": 10.176}, "sites": [["Ca", "16c", 0, 0, 0], ["Rh", "16d", 0.5, 0.5, 0.5], ["O", "8a", 0.125, 0.125, 0.125], ["O", "48f", 0.4265, 0.125, 0.125]], "relaxed_in": "r²SCAN", "starting_structure": "a calculated one from the Alexandria database"}, "values": {"log_moment_slope_with_log_volume": 0.03, "hydrostatic_bulk_modulus_GPa": 162}, "ground_state": {"method": "r²SCAN", "program": "dft", "energy_above_hull_meV_per_atom": 52, "magnetic_order": "ferromagnetic"}, "notes_on_the_results": {"notes": ["With 2% less and more volume (steps of 0.02 in ln V), and the shape and atoms relaxed, in the same magnetic order, the pressure changes by +3.38 and −3.11 GPa, which is a bulk modulus of 162 GPa.", "The integral of the spin density's size, which is 0.37 μB per atom, changes by −0.05% when squeezed and by +0.06% when stretched, so d ln m/d ln V is 0.03. The net moment doesn't change.", "The remaining notes are on the crystal's structure and ground state.", "The Rh ions lie on a symmetry axis and, by a rough count from the net moment, may have their d level partly filled. Uniform strains that split it led to no clearly lower state, but no run started from a Jahn–Teller distortion that alternates from ion to ion. So r²SCAN could have missed a gap that needs such a distortion, or an order of the orbitals or charges.", "The ground state leaves out spin–orbit coupling, which is strong on Rh, and can change or remove the moments, and with them the order and any gap."]}, "run_times": {"this_property": ["r²SCAN relaxation in a fixed cell, 3 runs (22 atoms, 7×7×7 k-mesh, spin-polarised): from 18 s to 20 s (both of those: 3 steps) on 16 vCPUs (AMD EPYC), summing to 58 s."]}}